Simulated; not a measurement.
{"material": "perovskite BaTiO₃, as a (001) film at +1% biaxial strain", "wanted": "its permittivity, soft modes and gap, as a capacitor's dielectric", "series": ["perovskite ATiO₃, as a (001) film at +1% biaxial strain: A changes", "perovskite BaTiO₃, as a (001) film under biaxial strain: the strain changes", "perovskite BaMO₃, as a (001) film at +1% biaxial strain: M changes"], "method": "Plane-wave PAW DFT in VASP 6.6.1 (a patched build, r10), at 0 K and without spin, in a neutral periodic cell, Ba₄Ti₄O₁₂. It has a cutoff of 600 eV, mostly the GW potentials, a correction for Pulay stress, and 16 k-points, moved a quarter of a step off Γ. The learned potential PET-MAD searched for distortions from 34 shaken starts, in 2 orientations, and PBEsol relaxed its lowest 3 minima and went on from the lowest. Each functional relaxed the atoms and the lattice itself, and went on downhill wherever a vibration at Γ was unstable, alone or with a strain, whose stiffness was taken from the learned potential. So only distortions with this cell's period were tried. The film is a bulk cell with no surfaces, which can stretch and shear out of its plane. Its strain is counted from the stress-free cell's lattice in the same functional, made cubic at its own volume, and is positive in tension. Force constants are by central differences: along all 57 directions in PBEsol, and along the soft and polar ones (8 in r²SCAN+rVV10 and 8 in the LDA) in the others, with PBEsol's between the rest. Optical permittivities and Born charges are by perturbation theory, which VASP doesn't have for meta-GGAs. So each permittivity that is labelled r²SCAN+rVV10 has that functional's structure and forces, but PBEsol's optical part and Born charges on that structure. For fields of 1 MV/cm, the atoms are relaxed at fixed strain under the field's forces on their zero-field Born charges, with the symmetry that the field leaves. Gaps are on a finer mesh through Γ. A hybrid's is for the r²SCAN+rVV10 structure, as PBEsol's gap there plus the hybrid's change from it on a coarse mesh. The dielectric-dependent hybrid is PBE0 with its share of exact exchange set to 1 over PBEsol's mean optical permittivity there.", "definitions": "Permittivities are relative and at fixed strain, for one domain with classical ions at 0 K, and have no part from moving walls, hopping defects or carriers. a, b and c are the conventional axes of the ideal perovskite structure, as this cell deforms them. Where it shears them, values along a, b and c are along the three perpendicular directions that lie nearest to them. A mean is a third of the trace. A numerical range is for every force constant being 0.1 eV/Å² stiffer or softer, and a permittivity is given as over a value where a direction that carries a dipole is too flat to resolve. The permittivity between two fields is the change in electric displacement over the change in field, each applied to the relaxed cell. An axis's soft mode is the lowest transverse vibration that gives at least a tenth of the ions' permittivity along it, or else the one that gives most. Where several give about a tenth, a slight change in the forces can change which that is. Even with no strain, a film's plane can split equal vibrations, and so their share. A negative frequency is an imaginary one. A polar distortion is one that allows a polarisation which the ions on their ideal sites wouldn't, and may be only a dopant's off-centring. Shifts are from the nearest ideal sites, less the anions' mean shift. Their polarisation has no part from the electrons, and includes that of the atoms that move around a dopant or vacancy, which isn't ferroelectricity. Space groups hold within 0.012 Å, and coordinations are Hoppe's effective ones. A cell's framework is the bonds of the cations on Ti's sites, up to 1.3 times each one's mean length. The cell counts as its phase while it keeps most of the ideal framework's bonds, gains few others, and keeps roughly its shape, so it may be tilted, distorted, or rebuilt around a dopant.", "known_errors": ["Against measurements, where the first method is judged by marks that were set beforehand. In these checks alone, a cell with any polar distortion counts as having a 1/ε of 0, since none of the measured crystals is ferroelectric.", "1/ε of titanates and KTaO₃ at room temperature, in r²SCAN+rVV10, PBEsol and the LDA: 5 values are off by a mean 46%, 61% and 32%, or with signs −43%, −61% and −12% (mark 20%). That misses. Scored again afterwards, with each polar cell's own permittivity: 5 values are off by a mean 36%, 42% and 32%, or with signs −33%, −41% and −12%.", "1/ε of rutile, titanates and BaZrO₃ under 50 K, in r²SCAN+rVV10, PBEsol and the LDA: 6 values are off by a mean 32%, 49% and 31%, or with signs −27%, −49% and −2.7% (mark 20%). That misses.", "1/ε between undoped oxides or their axes, in r²SCAN+rVV10, PBEsol and the LDA: 20 changes are off by 23%, 24% and 26% of their mean size (mark 50%); the sign is right in 20, 20 and 20 of 20 (mark 80%). That passes. Scored again afterwards, with each polar cell's own permittivity: 20 changes are off by 24%, 26% and 26% of their mean size; the sign is right in 20, 19 and 20 of 20.", "Whether a crystal, alloy or strained film is ferroelectric when cold, in r²SCAN+rVV10, PBEsol and the LDA: it's right in 17, 15 and 17 of 19 (mark 80%). That passes.", "Anatase's soft mode under strain, with no measurement on strained rutile, in r²SCAN+rVV10, PBEsol and the LDA: 3 changes are off by 113%, 121% and 62% of their mean size (mark 50%); the sign is right in 3, 3 and 3 of 3 (mark 100%). That misses.", "SrTiO₃'s permittivity between ±1 MV/cm at room temperature, from a fit that is probably extrapolated, and which of two directions in rutile a field lowers more, in r²SCAN+rVV10, PBEsol and the LDA: 1 value is off by 39%, 54% and 17%, or with signs 39%, 54% and 17% (mark 30%); the sign is right in 1, 1 and 1 of 1 (mark 100%). That misses.", "Undoped oxides' soft modes at room temperature, in r²SCAN+rVV10, PBEsol and the LDA: 11 values are off by a mean 17%, 27% and 15%, or with signs −14%, −27% and −9% (mark 15%). That misses.", "Lattice constants from rutile to RuO₂, IrO₂ and SnO₂, in r²SCAN+rVV10, PBEsol and the LDA: 6 changes are off by 10%, 17% and 16% of their mean size (mark 20%); the sign is right in 6, 6 and 6 of 6 (mark 100%). That passes.", "Undoped oxides' lattice constants at room temperature, in r²SCAN+rVV10, PBEsol and the LDA: 12 values are off by a mean 0.2%, 0.3% and 1.2%, or with signs −0.2%, −0.3% and −1.2% (mark 0.5%). That passes.", "Undoped oxides' optical permittivity, which for the first method is PBEsol's on its structure, in r²SCAN+rVV10, PBEsol and the LDA: 7 values are off by a mean 15%, 16% and 15%, or with signs 15%, 16% and 15% (mark 10%). That misses.", "Undoped oxides' gaps, mostly optical ones, in HSE06, the dielectric-dependent hybrid, r²SCAN+rVV10, PBEsol and the LDA: 18 values are off by a mean 8%, 6%, 29%, 42% and 40%, or with signs −2.6%, 3.0%, −29%, −42% and −40% (mark 10%); 11 changes are off by 38%, 20%, 38%, 48% and 43% of their mean size (mark 50%); the sign is right in 10, 11, 10, 9 and 10 of 11 (mark 80%). That passes.", "A ferroelectric cell's permittivity is that of one frozen domain. So a dopant or strain that makes it more polar can lower it here, and yet raise it at room temperature, by bringing the Curie point nearer. No such permittivity has a check against measurements.", "A finer k-mesh moved a soft mode's force constant by up to 0.1 eV/Å² in rutile, anatase and SrTiO₃, which is about 3% of a permittivity of 100, and 30% of one of 1,000. Equivalent axes can differ by as much. Four cases were repeated whole on finer meshes, which moved their gaps by under 1%.", "In the first 63 repeats in Quantum ESPRESSO, with other potentials, PBEsol's 1/ε differed by a median 3%. Soft crystals differed more: KTaO₃'s permittivity was about 330 here and 2,500 there, and BaO's 109 and 75.", "The learned potential slightly favours polar forms. Of the first 135 cells that were searched again from another seed, two ended lower, by 1 and 4 meV per formula unit. "], "doubts": ["Some of these results are doubtful; see the notes after them."], "principal_static_permittivities": {"PBEsol": [27.4, 45.7, 950], "LDA": [34.7, 58.1, 311]}, "optical_permittivity_along_a_b_c": {"PBEsol": [5.77, 5.77, 6.29], "LDA": [5.98, 5.98, 6.45]}, "soft_mode_along_a_b_c_per_cm": {"PBEsol": [158, 158, 51], "LDA": [167, 167, 93]}, "its_share_of_the_ions'_permittivity": {"PBEsol": [0.2, 0.2, 1.0], "LDA": [0.2, 0.2, 0.99]}, "the_cell's_lowest_and_highest_optical_vibration_per_cm": {"PBEsol": [52, 767]}, "gap_eV": {"PBEsol": 2.2, "LDA": 2.09, "HSE06": 3.73, "dielectric-dependent hybrid": 3.75}, "dielectric-dependent_hybrid's_share_of_exact_exchange": 0.17, "space_group": {"r²SCAN+rVV10": "Amm2, with a polar distortion", "PBEsol": "Amm2, with a polar distortion", "LDA": "Amm2, with a polar distortion"}, "a_b_c_A": {"PBEsol": [4.03, 4.03, 3.937], "LDA": [3.987, 3.987, 3.907]}, "angles_deg": {"PBEsol": [90.0, 90.0, 90.0], "LDA": [90.0, 90.0, 90.0]}, "volume_per_formula_unit_A3": {"PBEsol": 63.93, "LDA": 62.12}, "polarisation_of_the_ions'_shifts_by_formal_charges_uC_per_cm2": {"PBEsol": 24.4, "LDA": 20.9}, "as_a_film": {"normal_along_a_b_c": [0.0, 0.0, 1.0], "energy_over_the_stress-free_cell_meV_per_formula_unit": {"PBEsol": 3.9, "LDA": 5.8}}, "changes": {"from": "perovskite BaTiO₃, as a (001) film at 0% biaxial strain", "the gap, in eV": {"PBEsol": -0.11, "LDA": -0.04, "HSE06": -0.13, "dielectric-dependent hybrid": -0.12, "methods_agree_on_the_sign": "yes"}}, "notes_on_the_results": {"doubts": ["In r²SCAN+rVV10 and PBEsol a vibration that carries a dipole is so soft that the static permittivity normal to the film is uncertain by more than 20%.", "The functionals differ more than twofold on the static permittivity normal to the film.", "In r²SCAN+rVV10, PBEsol and the LDA the cell is polar, so its permittivity may be a frozen ferroelectric's, and far from that at room temperature."]}, "run_times": ["a search with the learned potential PET-MAD, 2 runs (20 atoms): 73 to 81 s each on 16 vCPUs (AMD EPYC).", "PBEsol relaxation in VASP, 8 runs (20 atoms): 143 to 743 s each on 16 vCPUs (AMD EPYC, Intel Xeon).", "PBEsol forces on displaced atoms in VASP, 3 runs (20 atoms): 767 to 853 s each on 16 vCPUs (AMD EPYC).", "r²SCAN+rVV10 relaxation in VASP, 2 runs (20 atoms): 628 to 671 s each on 16 vCPUs (AMD EPYC).", "PBEsol permittivity and Born charges by perturbation theory in VASP, 3 runs (20 atoms): 680 to 1,120 s each on 16 vCPUs (AMD EPYC, Intel Xeon).", "r²SCAN+rVV10 forces on displaced atoms in VASP, 4 runs (20 atoms): 716 to 1,030 s each on 16 vCPUs (AMD EPYC, Intel Xeon).", "r²SCAN+rVV10 relaxation under constant forces in VASP, 2 runs (20 atoms): 992 to 1,382 s each on 16 vCPUs (AMD EPYC).", "r²SCAN+rVV10 levels on a fine mesh in VASP (20 atoms): 654 s on 16 vCPUs (AMD EPYC).", "PBEsol relaxation under constant forces in VASP (20 atoms): 292 s on 16 vCPUs (Intel Xeon).", "PBEsol levels on a fine mesh in VASP, 3 runs (20 atoms): 178 to 291 s each on 16 vCPUs (AMD EPYC, Intel Xeon).", "LDA relaxation in VASP, 2 runs (20 atoms): 174 to 225 s each on 16 vCPUs (AMD EPYC, Intel Xeon).", "LDA forces on displaced atoms in VASP, 2 runs (20 atoms): 356 to 547 s each on 16 vCPUs (AMD EPYC, Intel Xeon).", "LDA permittivity and Born charges by perturbation theory in VASP (20 atoms): 665 s on 16 vCPUs (Intel Xeon).", "LDA relaxation under constant forces in VASP (20 atoms): 351 s on 16 vCPUs (AMD EPYC).", "LDA levels on a fine mesh in VASP (20 atoms): 167 s on 16 vCPUs (AMD EPYC).", "HSE06 single point in VASP, 2 runs (20 atoms): 410 to 438 s each on 32 vCPUs (AMD EPYC).", "dielectric-dependent hybrid single point in VASP (20 atoms): 294 s on 32 vCPUs (AMD EPYC)."]}